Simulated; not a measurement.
{"formula": "Zr3RuO", "space_group": "Cmcm", "property": "plasma frequency and Fermi velocity", "method": {"name": "r²SCAN", "program": "The DFT code and BoltzTraP2 26.3.1", "known_error": "In our tests on 28 metals, its plasma frequencies missed the measured ones by 13% in the median and were mostly too high, most of all in the magnets Fe and FeSn, at 1.7 and 2.6 times the measured."}, "notes": ["BoltzTraP2 interpolated the bands from 238 irreducible k-points. The sums over the Fermi surface are at 300 K, without spin–orbit coupling. The plasma frequency is Drude's, unscreened. All electrons are taken to have one mean free path λ, which isn't calculated. Correlations that make electrons heavier are left out."], "structure": {"cell": {"a": 3.296, "b": 11.431, "c": 8.915}, "sites": [["Zr", "4c", 0, 0.0573, 0.25], ["Zr", "8f", 0, 0.3645, 0.0596], ["Ru", "4c", 0, 0.7464, 0.25], ["O", "4a", 0, 0, 0]], "relaxed_in": "r²SCAN", "starting_structure": "a calculated one from the Open Quantum Materials Database"}, "values": {"plasma_frequency_eV": 2.97, "rms_fermi_velocity_1e5_m_per_s": 3.44, "resistivity_times_mean_free_path_1e-16_ohm_m2": 20.4, "lowest_plasma_frequency_eV": 2.74, "highest_plasma_frequency_eV": 3.29, "resistivity_times_mean_free_path_along_best_axis_1e-16_ohm_m2": 18.0, "resistivity_times_mean_free_path_along_worst_axis_1e-16_ohm_m2": 22.5}, "ground_state": {"method": "r²SCAN", "program": "dft", "energy_above_hull_meV_per_atom": 50, "magnetic_order": "none"}, "notes_on_the_results": {"notes": ["The plasma frequency is 3.29 eV along a, 2.86 along b and 2.74 along c, with a root mean square of 2.97.", "The resistivity times λ is 18.0 × 10⁻¹⁶ Ω m² along a, 21.2 along b and 22.5 along c, with a harmonic mean of 20.4."]}, "run_times": {"this_property": ["r²SCAN single point with band energies, 3 runs (10 atoms, 288 k-points): from 10 s (bands at 88 k-points) to 13 s (bands at 320 k-points) on 16 vCPUs (AMD EPYC), summing to 34 s.", "BoltzTraP2, band interpolation and Boltzmann transport, 2 runs (10 atoms, 6 bands): 3 s (88 irreducible k-points) and 4 s (238 irreducible k-points) on 4 vCPUs (Intel Xeon).", "Together these used 9.5 vCPU-minutes."]}}